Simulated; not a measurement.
{"formula": "Fe2Ge", "space_group": "P-3m1", "property": "Bader charges", "method": {"name": "r²SCAN, with Bader's analysis of the density", "program": "our DFT code", "known_error": "In our tests on over 100 crystals, our DFT code's and VASP's mean charges of an element differed by 0.01 e in the median, and by about 0.3 e at most, in perchlorates, where our DFT code's match a calculation with all the electrons."}, "notes": ["Sites are numbered by element in the order of the structure's list, and are given only where an element's atoms differ by 0.05 e or more.", "A Bader charge is not an oxidation state: in a salt it's usually smaller, and in an alloy it also counts how the atoms share the space.", "Our own script averages the atoms' charges, and gives any maximum of the density on a bond between two like atoms of a non-metal or metalloid to those atoms.", "Electrons between the atoms, as in an electride, count as an atom's unless the density has a maximum there.", "The remaining notes are on the crystal's structure and ground state.", "r²SCAN puts the magnetic metals Cr, Fe and Co too low in energy beside many of their compounds, so one that has been made can seem unstable, most of all where that element is among its competing phases.", "r²SCAN can give a metal moments that are too large, or that the real one lacks, and can choose the wrong order."], "caution": "The crystal's structure or ground state is in some doubt; see the notes after the results.", "values": {"mean_charges_e": {"Fe": 0.17, "Ge": -0.34}, "charges_of_unlike_sites_e": {"Fe1": 0.32, "Fe2": 0.22, "Fe3": 0.07}, "mean_basin_volumes_Å3": {"Fe": 11.2, "Ge": 14.6}}, "structure": {"cell": {"a": 4.109, "c": 5.051}, "sites": [["Fe", "1a", 0, 0, 0], ["Fe", "1b", 0, 0, 0.5], ["Fe", "2d", "1/3", "2/3", 0.2033], ["Ge", "2d", "1/3", "2/3", 0.7131]], "relaxed_in": "r²SCAN", "starting_structure": "a calculated one from the Alexandria database"}, "ground_state": {"method": "r²SCAN", "program": "our DFT code", "energy_above_hull_meV_per_atom": 107, "magnetic_order": "ferromagnetic"}, "notes_on_the_results": {"notes": ["The remaining notes are on the crystal's structure and ground state.", "Another structure of this formula, one built by analogy with a form of Ni₂Ge, in space group Pnma, lies 25 meV per atom below the crystal."]}, "run_times": {"this_property": ["Our DFT code, r²SCAN single point with Bader charges (6 atoms, 1,152 k-points, spin-polarised): 53 s on 4 vCPUs (AMD EPYC)."]}}